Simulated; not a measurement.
{"material": "amorphous B₅₃P₂₆Si₂₁ oxide", "nominal_atomic_percent": {"B": 18.5, "O": 65.1, "P": 9.08, "Si": 7.33}, "how_its_cells_were_made": "The learned potential PET-MAD-S 1.6 cooled 6 melts of about 102 atoms (starting temperature 3300 to 4100 K) at 91 to 110 K/ps, with its pressure corrected to DFT's, to 45% of their starting temperature, and then to 300 K in a few ps. VASP, in r²SCAN+rVV10 without spin, then relaxed each glass's atoms and volume at 0 K. Springs kept the hot anions from pairing. So fast a quench leaves more disorder than a real glass has, and the composition may really crystallise or unmix.", "cell": "Number 3 of 6. One cell's values scatter about the glass's.", "atoms_in_the_cell": {"B": 18, "O": 66, "P": 10, "Si": 7}, "structure": {"method": "A learned potential's quench, last relaxed in r²SCAN+rVV10 by our DFT code.", "cubic_cell_side_angstrom": 11.099, "positions_angstrom": {"B": [[4.89, 6.35, 7.25], [1.96, 10.78, 3.62], [1.0, 7.47, 9.65], [4.37, 4.67, 1.24], [9.15, 0.42, 10.36], [2.08, 10.83, 1.11], [7.88, 4.67, 9.2], [1.14, 3.81, 9.26], [3.31, 4.72, 8.17], [10.92, 0.3, 4.6], [10.73, 5.56, 9.1], [8.91, 4.03, 4.59], [9.04, 1.7, 3.75], [6.82, 1.62, 2.66], [4.1, 9.7, 4.58], [6.39, 9.79, 10.48], [9.34, 9.99, 8.19], [5.32, 7.71, 5.19]], "O": [[0.14, 6.48, 9.95], [1.69, 9.78, 7.07], [6.13, 2.07, 3.81], [1.49, 2.67, 9.89], [8.89, 2.66, 4.7], [1.15, 0.48, 8.65], [1.54, 0.42, 0.07], [4.24, 3.79, 8.59], [4.93, 8.67, 4.32], [7.52, 4.66, 4.75], [0.08, 8.06, 6.08], [5.35, 4.95, 2.22], [8.35, 5.8, 1.56], [4.54, 10.53, 5.63], [10.2, 6.03, 7.86], [6.38, 8.88, 9.46], [1.31, 7.71, 8.3], [3.2, 4.55, 2.02], [5.78, 0.58, 7.57], [8.88, 8.86, 4.78], [1.99, 4.61, 8.56], [5.53, 6.56, 8.53], [4.84, 7.53, 6.42], [8.16, 1.52, 2.71], [8.38, 4.31, 7.93], [6.11, 1.33, 1.55], [9.44, 6.91, 3.54], [7.09, 9.58, 0.54], [8.97, 7.86, 11.09], [10.93, 4.23, 9.28], [7.94, 1.18, 10.71], [3.67, 1.42, 3.4], [3.0, 9.91, 3.88], [8.58, 9.66, 7.05], [4.49, 4.59, 11.02], [7.75, 11.1, 5.08], [4.21, 7.92, 10.47], [1.63, 11.1, 2.34], [1.17, 0.14, 4.64], [3.23, 0.61, 7.36], [8.85, 10.79, 9.09], [3.82, 6.16, 4.04], [5.64, 10.91, 10.44], [11.04, 8.98, 3.36], [10.61, 9.37, 8.29], [10.26, 1.34, 10.16], [6.47, 6.96, 4.74], [8.15, 6.34, 6.5], [6.53, 6.72, 10.96], [10.9, 5.83, 1.7], [9.49, 4.48, 3.35], [5.83, 5.3, 6.51], [8.72, 8.97, 2.35], [4.32, 3.74, 4.25], [10.21, 0.98, 3.68], [3.05, 9.89, 0.8], [1.61, 8.2, 10.59], [5.4, 2.24, 10.4], [3.61, 5.76, 7.39], [6.71, 4.2, 9.58], [9.75, 4.57, 5.8], [9.54, 10.51, 0.27], [4.58, 1.92, 5.75], [3.06, 9.96, 9.18], [8.63, 5.52, 9.96], [10.23, 10.8, 5.68]], "P": [[2.3, 10.75, 8.12], [0.53, 8.64, 7.32], [4.7, 0.58, 6.61], [9.19, 5.26, 7.0], [6.93, 5.77, 5.59], [8.77, 10.21, 5.62], [9.68, 8.48, 3.47], [4.63, 2.18, 4.18], [9.67, 5.73, 2.47], [4.12, 4.97, 3.27]], "Si": [[5.21, 3.7, 9.85], [6.38, 1.13, 11.05], [8.66, 9.28, 0.75], [5.64, 7.48, 9.81], [8.11, 6.5, 0.1], [0.73, 1.26, 10.1], [3.02, 8.99, 10.58]]}}, "density": {"method": "The volume that VASP's r²SCAN+rVV10 gave after the learned potential's quench.", "known_error": "It was 4% from the measured density (root mean square) in 45 oxide glasses and dense films.", "g_per_cm3": 2.13}, "thermal_conductivity": {"method": "Calculated by the harmonic theory of Allen and Feldman, in r²SCAN+rVV10 without spin, by our plane-wave PAW DFT code. That relaxed the cell's atoms again at its volume, to 0.003 eV/Å, and found its force constants by perturbation theory, at 500 eV and Γ. They were interpolated to 4×4×4 wavevectors, with the long-ranged forces of the Born charges. A mode's diffusivity sums its couplings to the others by the heat flux, and we gave that sum's delta function a Gaussian's standard deviation of 1.8 meV, which is four spacings of the lower half of the modes. The modes have Bose–Einstein statistics, and the structure is frozen at every temperature. Anharmonicity, the long free paths of sound waves, any electrons' heat and a film's interfaces are left out.", "known_error": "It usually reads low, and it failed its check on films. For about 55 bulk oxide glasses at room temperature, it gave a median 0.8 of the measured value, and 0.65 to 1.1 for eight in ten. About a quarter of those were measured as diffusivities, which we multiplied by our own heat capacities. For 19 oxide and nitride films the median was 0.8 too, but that range was 0.5 to 1.6, and it predicted the changes between one laboratory's films no better than assuming none. In–Zn and In–Ga–Zn oxides read 0.45 to 0.75, and no oxide of Hf or Zr could be checked. Other temperatures are nearly unchecked, and the cold values can be much lower still, as Si₃N₄'s was at 100 K.", "cautions": ["Some of these results are doubtful; see the notes after them."], "at_300_k_w_per_m_k": 0.607, "along_x_y_and_z_at_300_k_w_per_m_k": [0.576, 0.552, 0.694], "by_temperature_w_per_m_k": {"100 K": 0.289, "150 K": 0.399, "200 K": 0.485, "250 K": 0.553, "300 K": 0.607, "400 K": 0.69, "500 K": 0.746, "600 K": 0.787}, "notes_on_the_results": {"cautions": ["In this cell, some interpolated modes away from Γ are imaginary, and are left out."]}}, "dielectric_response": {"method": "Perturbation theory in r²SCAN+rVV10 by our DFT code, on a shifted 2×2×2 mesh, with the ions' part from the harmonic modes at Γ. One soft mode can dominate that part in a cell.", "known_error": "These weren't themselves checked against measurements. In 356 oxide cells both constants were a median 2% above those of a method in VASP, whose static constant erred by about 25% against measured oxides. That one was 1.6 to 1.8 times too high for five of nine films with much La or Zr, and only 0.4 to 0.6 of the four highest measured constants, those of Nb₂O₅, SrTa₂O₆, LaLuO₃ and a bismuth borate.", "electronic_dielectric_constant": 2.19, "static_dielectric_constant": 4.05, "mean_born_charges_e": {"B": 2.38, "O": -1.51, "P": 3.37, "Si": 3.29}}, "run_times": ["r²SCAN+rVV10 relaxation, perturbation theory with a field and Allen–Feldman sums in our DFT code (101 atoms): 390 s on 16 vCPUs (AMD EPYC)."]}